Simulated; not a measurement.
{"formula": "V2Zn3", "space_group": "I4/mmm", "property": "relaxed structure and formation energy", "method": {"name": "r²SCAN", "program": "dft", "known_error": "On magnetic metals in our tests, it missed measured formation enthalpies by 0.08 eV per atom and volumes by 2% on average. Its competing phases and elements may have used any of our builds. Put on one zero, their energies agreed within 0.13 meV per atom in nine of ten, but about one magnetic run in fifty ended in another state."}, "notes": ["A learned potential took the relaxation's first steps, and DFT finished it. No distortion of lower symmetry was looked for, except any that an order of spins or orbitals brings, so the crystal may be unstable against one.", "The hull is built from a list of measured and predicted phases of these elements, in the same method. Most of those were relaxed by a learned potential and then loosely by DFT, which in a few left the potential's cell as it was.", "In our tests the cohesive energies of 22 transition metals missed by 0.4 eV per atom on average, and a compound carries its elements' errors in proportion.", "The states at the Fermi level are averaged over about 0.1 eV.", "A label such as Zn1 counts that element's sites, in the structure's order.", "The formation energy is relative to bcc V and hcp Zn.", "Our list of phases has no other structure of this formula, so none was compared.", "r²SCAN can give a metal moments that are too large, or that the real one lacks, and can choose the wrong order.", "r²SCAN's large moments on V made several metals' volumes over 5% too large in our tests."], "caution": "Some of these results are doubtful; see the notes after them.", "values": {"formation_energy_eV_per_atom": -0.134, "energy_above_hull_meV_per_atom": 0, "cohesive_energy_eV_per_atom": 2.89, "band_gap_eV": 0.0, "states_at_fermi_level_per_eV_per_atom": 0.36, "unenhanced_sommerfeld_coefficient_mJ_per_K2_per_mol_of_atoms": 0.84, "density_g_per_cm3": 7.15, "volume_Å3_per_atom": 13.84, "magnetic_order": "antiferromagnetic", "kind_of_order_is_decided_in_this_method": true, "net_moment_μB_per_formula_unit": 0.0, "dimensions_of_bonding": 3, "is_polar": false, "nearest_neighbours_Å": {"V–V": 2.62, "Zn–Zn": 2.62}, "neighbours": {"V": "4 V at 2.62 Å and 8 Zn (4 at 2.73 and 4 at 2.75 Å) [cuboctahedron]", "Zn1": "4 Zn at 2.62 Å and 8 V at 2.75 Å [cuboctahedron]", "Zn2": "8 Zn (4 at 2.62 and 4 at 2.72 Å) and 4 V at 2.73 Å [cuboctahedron]"}, "lowest_mixture_of_other_formulas": [{"formula": "VZn2", "space_group": "I4/mmm", "share_of_atoms": 0.8, "formation_energy_eV_per_atom": -0.12, "structure_is_from": "Alexandria"}, {"formula": "V2Zn", "space_group": "Fmmm", "share_of_atoms": 0.2, "formation_energy_eV_per_atom": -0.064, "structure_is_from": "Alexandria"}], "energy_above_that_mixture_meV_per_atom": -25}, "structure": {"cell": {"a": 2.62, "c": 20.166}, "sites": [["V", "4e", 0, 0, 0.3991], ["Zn", "2a", 0, 0, 0], ["Zn", "4e", 0, 0, 0.2005]], "relaxed_in": "r²SCAN", "before_relaxation": {"source": "a calculated one from the Alexandria database", "space_group": "I4/mmm", "cell": {"a": 2.599, "c": 20.368}, "sites": [["V", "4e", 0, 0, 0.3997], ["Zn", "2a", 0, 0, 0], ["Zn", "4e", 0, 0, 0.1991]]}}, "notes_on_the_results": {"notes": ["The relaxed crystal is itself among the listed phases, one from Alexandria.", "In its magnetic order, a distortion strains the crystal by up to 0.5%, which is averaged out in the structure that is given."]}, "run_times": {"relaxation_and_ground_state": ["The learned potential PET-OMat, first guess at the structure, which DFT may not use (5 atoms): 8 s on 4 vCPUs (Intel Xeon).", "r²SCAN single point, 13 runs: from 5 s (5 atoms, 675 k-points, light settings) to 17 s (5 atoms, 1,323 k-points, spin-polarised) on 4 vCPUs (AMD EPYC), summing to 2.4 min.", "r²SCAN single point, 3 runs (10 atoms, spin-polarised): from 7 s (324 k-points, light settings) to 12 s (630 k-points) on 16 vCPUs (AMD EPYC), summing to 27 s.", "r²SCAN relaxation, 6 runs (spin-polarised): from 6 s (5 atoms, 675 k-points, 6 steps) to 15 s (10 atoms, 315 k-points, 5 steps) on 16 vCPUs (AMD EPYC), summing to 70 s.", "r²SCAN single point, 2 runs (10 atoms, 324 k-points, spin-polarised, light settings): 3.9 to 6.1 min each on 16 vCPUs (AMD EPYC).", "r²SCAN single point with band energies (10 atoms, 630 k-points, bands at 280 k-points, spin-polarised): 20 s on 16 vCPUs (AMD EPYC).", "Together these used 3.4 vCPU-hours."]}}